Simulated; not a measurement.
{"formula": "Ca5Ga2Sb6", "space_group": "Pbam", "property": "Seebeck coefficient against doping and temperature", "of": {"carriers": "electrons"}, "method": {"name": "Boltzmann equation at a constant relaxation time, on r²SCAN's bands with spin–orbit coupling and without rVV10", "program": "The DFT code and BoltzTraP2 26.3.1", "known_error": "In our tests on six undoped semimetals at 300 K, it had the wrong sign in four, and missed the measured coefficients by 9 to 177 μV/K. In later tests with the DFT code on ScAs and WSi₂, whose bands overlap by over 1 eV, it had the right signs, and missed their small coefficients by up to 7 μV/K. In our tests on 18 doped crystals with gaps under 1 eV in r²SCAN, it missed 76 measured coefficients by 24 μV/K in the median, and nine in ten by under 100. Our checks add no k-points between the lines that a note describes, so a value can occasionally be off by several times what they show, above all where many bands cross near an edge, as in a supercell."}, "notes": ["The undoped values hang on the gap, and the coefficient above all on the assumption that electrons and holes have the same relaxation time.", "Each mass is that of one parabolic band with as many electrons and the same conductivity or Seebeck coefficient. Those are of the electrons alone, and count the undoped crystal's own among them. The Seebeck mass is null where no such band was found.", "The values without an axis are for grains of all orientations side by side.", "While one sign of carrier conducts, the coefficient depends on how the relaxation time changes with energy, and not on its length. The second set of values has scattering in proportion to the density of states, which in doped crystals missed measurements by more, nearly always falling short, and sometimes had the wrong sign.", "The highest power factor is sought among the dopings of 10¹⁷ to 10²¹ per cm³ that give the coefficient the carriers' own sign, and leave the Fermi level within 0.5 eV of the gap.", "Doping only moves the Fermi level in the static crystal's bands, which is crude at 10²¹ per cm³. Phonon drag and polarons are left out, and whether the crystal can be so doped or so heated isn't calculated.", "The remaining notes are on the crystal's structure and ground state.", "The ground state's band edges weren't searched for again with spin–orbit coupling, so its gap with that may be too wide. The ground state's two gaps alone don't show whether spin–orbit coupling has inverted the bands."], "caution": "Some of these results are doubtful; see the notes after them.", "values": {"net_doping_per_cm3": [1e+18, 1e+19, 1e+20, 1e+21], "seebeck_coefficient_microvolt_per_K": {"300 K": [-86, -226, -102, -1], "600 K": [-28, -64, -134, -17], "900 K": [-14, -26, -100, -38]}, "seebeck_coefficient_with_scattering_by_density_of_states_microvolt_per_K": {"300 K": [-100, -172, -83, 46], "600 K": [-58, -82, -115, 52], "900 K": [-35, -44, -89, 36]}, "seebeck_coefficient_by_axis_microvolt_per_K": {"a": {"300 K": [7, -168, -92, -56], "600 K": [41, 7, -118, -93], "900 K": [38, 26, -76, -114]}, "b": {"300 K": [null, null, -93, -4], "600 K": [-157, -170, -136, -22], "900 K": [-134, -138, -139, -40]}, "c": {"300 K": [-39, -219, -108, 4], "600 K": [7, -32, -134, -9], "900 K": [16, 3, -86, -29]}}, "conductivity_over_relaxation_time_1e18_per_ohm_m_s": {"300 K": [0.53, 1.0, 8.2, 30], "600 K": [3.2, 3.4, 7.8, 31], "900 K": [6.8, 6.8, 9.0, 30]}, "conductivity_over_relaxation_time_by_axis_1e18_per_ohm_m_s": {"a": {"300 K": [0.1, 0.16, 0.95, 5.1], "600 K": [0.51, 0.51, 0.93, 5.4], "900 K": [1.0, 1.0, 1.2, 5.5]}, "b": {"300 K": [null, null, 7.9, 25], "600 K": [2.2, 2.5, 7.0, 26], "900 K": [4.3, 4.5, 7.2, 25]}, "c": {"300 K": [1.1, 1.9, 16, 60], "600 K": [7.0, 7.1, 15, 61], "900 K": [15, 15, 18, 59]}}, "undoped_seebeck_coefficient_microvolt_per_K": {"300 K": -43, "600 K": -24, "900 K": -13}, "undoped_seebeck_coefficient_with_scattering_by_density_of_states_microvolt_per_K": {"300 K": -73, "600 K": -55, "900 K": -34}, "undoped_seebeck_coefficient_by_axis_microvolt_per_K": {"a": {"300 K": 47, "600 K": 45, "900 K": 40}, "b": {"300 K": null, "600 K": -155, "900 K": -133}, "c": {"300 K": 7, "600 K": 12, "900 K": 18}}, "undoped_conductivity_over_relaxation_time_1e18_per_ohm_m_s": {"300 K": 0.51, "600 K": 3.2, "900 K": 6.8}, "undoped_conductivity_over_relaxation_time_by_axis_1e18_per_ohm_m_s": {"a": {"300 K": 0.1, "600 K": 0.51, "900 K": 1.0}, "b": {"300 K": null, "600 K": 2.2, "900 K": 4.2}, "c": {"300 K": 1.1, "600 K": 7.0, "900 K": 15}}, "undoped_carriers_of_each_sign_per_cm3": {"300 K": 3.2e+18, "600 K": 2.4e+19, "900 K": 5.7e+19}, "fermi_level_above_the_conduction_band_bottom_eV": {"300 K": [-0.03, 0.0, 0.09, 0.43], "600 K": [-0.03, -0.02, 0.07, 0.41], "900 K": [-0.03, -0.02, 0.05, 0.38]}, "conductivity_mass_in_electron_masses": {"300 K": [0.31, 0.31, 0.34, 0.93], "600 K": [0.36, 0.36, 0.38, 0.92], "900 K": [0.43, 0.43, 0.45, 0.95]}, "seebeck_mass_in_electron_masses": {"300 K": [0.83, 0.84, 0.8, null], "600 K": [0.74, 0.73, 0.68, 0.29], "900 K": [0.64, 0.64, 0.61, 0.42]}, "highest_power_factor_over_relaxation_time_1e10_W_per_m_K2_s": {"300 K": 9.8, "600 K": 14, "900 K": 14}, "doping_at_that_power_factor_per_cm3": {"300 K": 5e+19, "600 K": 1e+20, "900 K": 2e+20}, "seebeck_coefficient_at_that_power_factor_microvolt_per_K": {"300 K": -147, "600 K": -124, "900 K": -100}, "gap_of_these_bands_eV": 0.09}, "structure": {"cell": {"a": 12.056, "b": 13.959, "c": 4.439}, "sites": [["Ca", "2a", 0, 0, 0], ["Ca", "4g", 0.0914, 0.2475, 0], ["Ca", "4g", 0.1726, 0.516, 0], ["Ga", "4h", 0.1704, 0.7113, 0.5], ["Sb", "4g", 0.1624, 0.8219, 0], ["Sb", "4h", 0.0242, 0.4002, 0.5], ["Sb", "4h", 0.1553, 0.0922, 0.5]], "relaxed_in": "r²SCAN+rVV10", "starting_structure": "a calculated one from the Materials Project"}, "ground_state": {"method": "r²SCAN+rVV10", "program": "dft", "energy_above_hull_meV_per_atom": 0, "magnetic_order": "none"}, "notes_on_the_results": {"notes": ["The undoped crystal's own electrons and holes change the coefficient by 10 μV/K or more up to 10¹⁹ per cm³ at 300 K, up to 10²⁰ at 600 K and up to 10²⁰ at 900 K, and the second set's often at heavier doping and lower temperature too. Those values hang on the gap, and on giving electrons and holes the same relaxation time. r²SCAN usually makes a gap too narrow. HSE06 gives these bands a gap of 0.30 eV.", "The bands have a gap of 0.09 eV, against a gap of 0.13 eV without spin–orbit coupling. A narrow gap or an overlap can change much with the method, and these results with it.", "The sums count the calculated bands' states within 1.2 eV of the band edges, with BoltzTraP2's limit on the Fermi function's argument (fd._FD_XMAX) set to 60. For the second set, our script finds the mean squared velocity at each energy in bins of 0.005 meV, on up to eight randomly shifted k-meshes.", "BoltzTraP2 interpolated the bands from 432 k-points that symmetry leaves distinct, and misses further points near the edges by about 1 meV. The crystal's lattice planes lie up to 14.0 Å apart, so each k-point near a band edge was put on a line of 12 across the zone, at right angles to those planes. As a check, the sums were repeated with lines of half as many, and with a Fourier series that is smoother from one line to the next, and on a coarser mesh of the interpolated bands, each time with other random shifts. That changes the given tables of Seebeck coefficients and conductivities by 4% or less, with a coefficient's size taken as at least 86 μV/K and at most 500. Any that it changes by over 5%, or doesn't give, is null, as is an axis's coefficient wherever its conductivity is. So is any mass or power factor that rests on one, or itself changes by over 10%, or whose best doping isn't settled.", "The remaining notes are on the crystal's structure and ground state.", "In r²SCAN+rVV10, a gap as narrow as this crystal's is often half the real one, or less."]}, "run_times": {"this_property": ["r²SCAN single point (26 atoms, 12 k-points): 32 s on 4 vCPUs (AMD EPYC).", "r²SCAN single point (26 atoms, 81 k-points): 24 s on 16 vCPUs (AMD EPYC).", "r²SCAN single point with band energies, 4 runs (26 atoms, 40 k-points): from 21 s (bands at 7 k-points) to 43 s (bands at 71 k-points) on 16 vCPUs (AMD EPYC), summing to 1.8 min.", "r²SCAN+SOC single point with band energies, 4 runs (26 atoms, 32 k-points): from 64 s (bands at 28 k-points) to 6.0 min (bands at 106 k-points) on 16 vCPUs, summing to 11 min.", "r²SCAN+SOC single point with band energies, 3 runs (26 atoms, 32 k-points): from 6.5 min (bands at 85 k-points) to 8.0 min (bands at 86 k-points) on 16 vCPUs (Intel Xeon), summing to 22 min.", "BoltzTraP2, band interpolation and Boltzmann transport, 4 runs (26 atoms, 18 bands): from 25 s to 41 s (both of those: 432 irreducible k-points) on 4 vCPUs (Intel Xeon), summing to 2.2 min.", "Together these used 9.7 vCPU-hours."]}}